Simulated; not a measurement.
{"formula": "CaNiCu2", "space_group": "R3m", "property": "Bader charges", "method": {"name": "r²SCAN, with Bader's analysis of the density", "program": "our DFT code", "known_error": "In our tests on over 100 crystals, our DFT code's and VASP's mean charges of an element differed by 0.01 e in the median, and by about 0.3 e at most, in perchlorates, where our DFT code's match a calculation with all the electrons."}, "notes": ["Sites are numbered by element in the order of the structure's list, and are given only where an element's atoms differ by 0.05 e or more.", "A Bader charge is not an oxidation state: in a salt it's usually smaller, and in an alloy it also counts how the atoms share the space.", "Our own script averages the atoms' charges, and gives any maximum of the density on a bond between two like atoms of a non-metal or metalloid to those atoms.", "Electrons between the atoms, as in an electride, count as an atom's unless the density has a maximum there."], "caution": "The crystal's structure or ground state is in some doubt; see the notes after the results.", "values": {"mean_charges_e": {"Ca": 1.39, "Ni": -0.56, "Cu": -0.41}, "charges_of_unlike_sites_e": {"Cu1": -0.38, "Cu2": -0.44}, "mean_basin_volumes_Å3": {"Ca": 14.9, "Ni": 18.4, "Cu": 18.2}}, "structure": {"cell": {"a": 4.088, "c": 14.466}, "sites": [["Ca", "3a", 0, 0, 0], ["Ni", "3a", 0, 0, 0.1888], ["Cu", "3a", 0, 0, 0.5047], ["Cu", "3a", 0, 0, 0.8091]], "relaxed_in": "r²SCAN", "starting_structure": "a calculated one from the Alexandria database"}, "ground_state": {"method": "r²SCAN", "program": "our DFT code", "energy_above_hull_meV_per_atom": 54, "magnetic_order": "none"}, "notes_on_the_results": {"notes": ["The remaining notes are on the crystal's structure and ground state.", "Another structure of this formula, one from OQMD in space group R-3m, lies 37 meV per atom below the crystal."]}, "run_times": {"this_property": ["Our DFT code, r²SCAN single point with Bader charges (4 atoms, 3,584 k-points): 61 s on 4 vCPUs (Intel Xeon)."]}}